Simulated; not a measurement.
{"formula": "MnInAlSe4", "space_group": "I-4", "property": "lattice thermal conductivity", "of": {"temperature_K": 600}, "method": {"name": "the phonons' Boltzmann equation with three-phonon, four-phonon and isotope scattering but none by spins, and wave-like tunnelling between branches, on forces from r²SCAN+rVV10", "program": "The DFT code, phono3py 4.13 and FourPhonon 1.3, with our own scripts for the force constants", "known_error": "In our test of r²SCAN near 300 K on 44 crystals that are bonded in three dimensions, it lay typically 13% above single crystals' measured values and 50% above polycrystals', and one in ten was off by a factor of 2. None of those was a metal or a magnet, or held hydrogen."}, "notes": ["In and Al are ordered here on sites with like surroundings, over which a real sample may mix them at random. The conductivity is the ordered model's. Scattering by disorder is left out, so the disordered alloy's may be several times lower, above all where it mixes unlike masses.", "The conductivity is a mean over directions, for the perfect lattice as it is at 0 K, whether or not that survives to this temperature.", "The force constants were fitted to the forces in 100 randomly displaced supercells, with Born charges found by perturbation theory with PBEsol+U, on the crystal as relaxed in that, with a U of 3.9 eV on Mn.", "The strongest bonds set the cubic forces' share, which says little of a loosely held atom.", "The carriers' medians are weighted by the heat that each mode carries, and that of the free path needn't be the product of the other two. These medians follow whichever modes still carry the heat, so more scattering can raise them.", "Branches are counted from the lowest at each wavevector.", "The phonons' mesh has 1,694 wavevectors, and a listed mode's share of the heat is that of all its equivalent wavevectors together. The modes nearest Γ also stand for the longer waves that the mesh misses, so their shares, and those of the lowest frequencies, depend on the mesh. The four-phonon rates are sampled at random, so the lifetime and share of a mode that is scattered mostly that way can be far off.", "Tunnelling between branches is in the conductivity, and is left out of the shares of the heat and of the medians.", "The heat capacity and the diffusivity too are the vibrations' alone.", "Wavevectors q are in the reciprocal axes of the conventional cell.", "The remaining notes are on the crystal's structure and ground state.", "Without a U, the gap in r²SCAN+rVV10 of a compound with moments on an open d shell can be several times too narrow.", "r²SCAN+rVV10 can choose the wrong magnetic order, or give one to a crystal that really has none."], "values": {"conductivity_W_per_m_K": 2.3, "conductivity_by_axis_W_per_m_K": {"a": 2.0, "b": 2.0, "c": 3.0}, "isotopically_pure_conductivity_W_per_m_K": 2.4, "conductivity_in_100_nm_grains_W_per_m_K": 1.6, "conductivity_by_axis_within_one_100_nm_grain_W_per_m_K": {"a": 1.4, "b": 1.4, "c": 2.0}, "frequency_below_which_heat_is_carried_in_100_nm_grains_cm-1": {"50%": 39, "90%": 80}, "percent_of_heat_by_the_lowest_three_branches_in_100_nm_grains": 85, "lattice_thermal_diffusivity_mm2_per_s": 1.5, "isochoric_heat_capacity_MJ_per_m3_K": 1.54, "heat_carriers": {"median_free_path_nm": 40, "median_speed_km_per_s": 2.0, "median_lifetime_ps": 17, "percent_of_heat_capacity_that_carries_half_the_heat": 0.96}, "frequency_below_which_heat_is_carried_cm-1": {"50%": 33, "90%": 62}, "percent_of_heat_by_frequency_cm-1": {"0 to 10": 5, "10 to 20": 20, "20 to 30": 19, "30 to 40": 22, "40 to 50": 17, "50 to 60": 6, "60 to 70": 2, "70 to 80": 2, "80 to 90": 3, "over 90": 4}, "percent_of_heat_by_branch": {"1": 36, "2": 30, "3": 23, "4": 1, "5": 1, "6": 1, "7 to 21": 7}, "modes_that_carry_the_most_heat": [{"branch": 1, "at": "q = (1/11, 0, 0)", "equivalent_wavevectors": 4, "frequency_cm-1": 10, "speed_km_per_s": 2.0, "lifetime_ps": 160, "percent_of_heat": 3.0}, {"branch": 3, "at": "q = (1/11, 0, 1/7)", "equivalent_wavevectors": 8, "frequency_cm-1": 26, "speed_km_per_s": 3.6, "lifetime_ps": 28, "percent_of_heat": 2.8}, {"branch": 2, "at": "q = (1/11, 0, 1/7)", "equivalent_wavevectors": 8, "frequency_cm-1": 16, "speed_km_per_s": 2.4, "lifetime_ps": 57, "percent_of_heat": 2.5}, {"branch": 3, "at": "q = (1/11, 0, 0)", "equivalent_wavevectors": 4, "frequency_cm-1": 17, "speed_km_per_s": 3.2, "lifetime_ps": 49, "percent_of_heat": 2.4}, {"branch": 2, "at": "q = (1/11, 0, 0)", "equivalent_wavevectors": 4, "frequency_cm-1": 12, "speed_km_per_s": 2.3, "lifetime_ps": 98, "percent_of_heat": 2.4}, {"branch": 1, "at": "q = (1/11, 1/11, 1/7)", "equivalent_wavevectors": 8, "frequency_cm-1": 14, "speed_km_per_s": 2.1, "lifetime_ps": 69, "percent_of_heat": 2.0}, {"branch": 3, "at": "q = (1/11, 1/11, 1/7)", "equivalent_wavevectors": 8, "frequency_cm-1": 34, "speed_km_per_s": 3.6, "lifetime_ps": 20, "percent_of_heat": 1.8}, {"branch": 1, "at": "q = (1/11, 0, 1/7)", "equivalent_wavevectors": 8, "frequency_cm-1": 10, "speed_km_per_s": 1.5, "lifetime_ps": 100, "percent_of_heat": 1.7}], "heat_capacity_weighted_anharmonic_linewidth_percent_of_frequency": 2.8, "cubic_forces_at_classical_thermal_displacements_percent_of_harmonic": 28, "four_phonon_percent_of_heat_carrying_phonons_scattering": 20, "tunnelling_percent_of_conductivity": 5}, "structure": {"cell": {"a": 5.818, "c": 10.932}, "sites": [["Mn", "2a", 0, 0, 0], ["In", "2b", 0, 0, 0.5], ["Al", "2c", 0, 0.5, 0.25], ["Se", "8g", 0.2473, 0.2433, 0.1401]], "relaxed_in": "r²SCAN+rVV10", "starting_structure": "a calculated one, made by putting other elements into a structure from the Materials Project or the Crystallography Open Database and relaxing it with the learned potential PET-OMat"}, "ground_state": {"method": "r²SCAN+rVV10", "program": "dft", "energy_above_hull_meV_per_atom": 0, "magnetic_order": "antiferromagnetic"}, "notes_on_the_results": {"notes": ["The forces are those of the antiferromagnetic state that was calculated, at 0 K. Its spins then have less symmetry than the crystal, so the fit averages the force constants over their domains, and misses the harmonic forces by 0.8%. Heat that the spins carry is left out, and so is their scattering of phonons. That scattering would lower the lattice's part, above all where the spins are disordered. In our test at 300 K, MnF₂, MnO and MnTe, and NiO and Fe₂O₃ with a U, came out at 0.7 to 1.4 times their measured conductivities, but Cr₂O₃ at 3.4 times.", "The conductivity would be 26% higher without four-phonon scattering, and 1% lower in the relaxation-time approximation.", "Our own correction for the longest sound waves, which phono3py's mesh samples poorly, gives 10% of the conductivity.", "The grains' walls are taken to scatter every phonon. The conductivity in grains includes 0.11 W/(m K) of tunnelling, which was calculated again with the walls' scattering added to the modes' widths. The values by axis within one grain include tunnelling.", "Tunnelling isn't calculated again for the mean values without four-phonon scattering and with one isotope of each element, but is held at 0.11 W/(m K).", "By the fitted force constants, the lowest optical mode at Γ is 69 cm⁻¹, with 70% of its kinetic energy on Se, 18% on In and 10% on Mn; and the lowest mode of the waves that double the cell, at q = (1/2, 1/2, 0), is 39 cm⁻¹, with 56% of its kinetic energy on Se, 28% on In and 12% on Mn. Under 40 cm⁻¹ the fit can be off by tens of cm⁻¹, and can hide a weak instability. A mode can be low because its atoms are heavy, so these shares needn't show which atom is held most loosely.", "A separate calculation of its harmonic spectrum, by frozen waves, found no imaginary mode at its own wavevectors."]}, "run_times": {"this_property": ["Drawing of randomly displaced supercells: 1 s on 4 vCPUs (AMD EPYC).", "r²SCAN+rVV10 single point, 104 runs (spin-polarised): from 19 s (42 atoms, 6 k-points) to 1.7 min (70 atoms, 12 k-points) on 16 vCPUs (AMD EPYC), summing to 74 min.", "PBEsol+U single point (14 atoms, 32 k-points, spin-polarised): 31 s on 4 vCPUs (AMD EPYC).", "PBEsol+U single point (14 atoms, 126 k-points, spin-polarised): 23 s on 16 vCPUs (AMD EPYC).", "PBEsol+U relaxation (14 atoms, 32 k-points, spin-polarised, 5 steps): 15 s on 16 vCPUs (AMD EPYC).", "PBEsol+U single point with band energies, 2 runs (14 atoms, 126 k-points, spin-polarised): 33 s (bands at 7 k-points) and 64 s (bands at 116 k-points) on 16 vCPUs (AMD EPYC).", "PBEsol+U DFPT permittivity and Born charges with their ground state (14 atoms, 60 k-points, further k-points of its own for the field's response, spin-polarised): 4.4 min on 16 vCPUs (AMD EPYC).", "phono3py and FourPhonon, phonon Boltzmann transport with three-phonon scattering and randomly sampled four-phonon processes, after a fit of force constants to given forces (7 atoms, 1,694 three-phonon q-points): 5.0 min on 16 vCPUs (AMD EPYC).", "Together these used 23 vCPU-hours."]}}